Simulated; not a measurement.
{"formula": "PuGa6", "space_group": "P4/nbm", "property": "electric field gradients and quadrupole couplings", "method": {"name": "r²SCAN", "program": "dft", "known_error": "In our tests on 74 crystals, none a known magnet or with a U, 83 quadrupole couplings lay typically 10% from the measured ones, but small ones can be far off, and in four salts with nearly degenerate d orbitals Fe's Mössbauer splittings were mostly 1.6 to 3 times too large."}, "notes": ["The gradients are for atoms at rest. Vzz is the tensor's principal value of largest size. A coupling is the size of eQVzz/h, for the isotope's tabulated quadrupole moment Q (Stone, IAEA, INDC(NDS)-0833, 2021). A site's number counts its element's sites in the structure's order.", "Spin–orbit coupling is left out, which can move the gradients at and beside Pu. In our tests it moved some heavy elements' by next to nothing, and Bi's in Bi₂Se₃ by over half.", "The gradients are those of the magnetic state, whose order, uneven filling of the orbitals or slight distortion can give a site a gradient or an asymmetry that the structure's symmetry forbids. Where it makes a site's atoms differ, the largest is given. An NQR line leaves out the hyperfine field of that order, which would split it.", "The remaining notes are on the crystal's structure and ground state.", "A partly filled 5f shell has several states in r²SCAN, and a calculation can end in one that is up to 0.1 eV per atom above the lowest, with another gap and another ranking of the magnetic orders. In our tests, r²SCAN's volumes for metals with moments on plutonium ran from 6% too small to 10% too large.", "The ground state's moments on plutonium are the spins alone, without the orbital moments that spin–orbit coupling brings. The real moments on plutonium, and their order, may be quite different, and in many such metals they vanish.", "DFT can miss strong correlation in the 5f bands of plutonium, so the real states at the Fermi level may be quite different.", "r²SCAN can give a metal moments that are too large, or that the real one lacks, and can choose the wrong order."], "values": {"sites": {"Pu": {"Vzz_1e21_V_per_m2": null}, "Ga1": {"Vzz_1e21_V_per_m2": 0.39, "asymmetry": 0.0, "Vzz_axis": "along c (towards a neighbouring Ga)", "isotope": "69Ga", "quadrupole_coupling_size_MHz": 1.61, "highest_NQR_line_MHz": 0.804}, "Ga2": {"Vzz_1e21_V_per_m2": -9.88, "asymmetry": 0.55, "Vzz_axis": "towards a neighbouring Ga", "isotope": "69Ga", "quadrupole_coupling_size_MHz": 40.8, "highest_NQR_line_MHz": 21.4}}}, "structure": {"origin_choice": 2, "cell": {"a": 5.944, "c": 7.66}, "sites": [["Pu", "2c", 0.75, 0.25, 0], ["Ga", "4g", 0.25, 0.25, 0.1583], ["Ga", "8m", 0.0424, 0.9576, 0.3456]], "relaxed_in": "r²SCAN", "starting_structure": "a measured one from the Crystallography Open Database"}, "ground_state": {"method": "r²SCAN", "program": "dft", "energy_above_hull_meV_per_atom": 0, "magnetic_order": "antiferromagnetic"}, "notes_on_the_results": {"notes": ["In 10²¹ V/m², Vzz comes out as −2.61 (asymmetry 0.00) at Pu. That isn't given as a value, since the f shell may be partly filled, and this calculation can't be relied on for which of its orbitals are filled.", "By Löwdin's projections, Ga1's p orbital along the axis of Vzz holds 0.72 electrons, and the two across it 0.74 each on average; Ga2's p orbital along the axis of Vzz holds 0.76 electrons, and the two across it 0.57 each on average. These counts move charge from anions to cations, so they compare only between sites with like neighbours, and to about 0.03 electron. In our tests an imbalance of under 0.2 electron followed the gradient poorly."]}, "run_times": {"this_property": ["r²SCAN single point with electric field gradients, 2 runs (14 atoms, spin-polarised): 1.8 min (360 k-points) and 2.4 min (720 k-points) on 16 vCPUs (AMD EPYC).", "r²SCAN single point (14 atoms, 360 k-points, spin-polarised): 97 s on 16 vCPUs (AMD EPYC).", "Together these used 92 vCPU-minutes."]}}